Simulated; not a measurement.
{"series": "desorption of a radical, as the reaction changes (crystal: InAs; face: (110); cover of the other sites: none; other atom's group: CH₃; at a surface As atom)", "what_changes": "the reaction", "about": "These values are gathered from the members' own records, and the series may have further members that aren't given here. A pair of members is compared in the methods that have both. The methods disagree on it if two put it in opposite orders, each by more than any stated margin, and it's otherwise too close to tell if one is within that margin. Signs are counted likewise. A percentage is null where the mean size is within the margin. Agreement between methods doesn't show that they're right.", "quantities": [{"quantity": "the desorption energy, in eV", "methods_and_checks": ["Plane-wave PAW DFT on slabs in the DFT code, with no zero-point terms. A learned potential proposed the structures, r²SCAN+rVV10 converged them, and any other method is a single point on those. Too few measurements were found to check this sort of step. Against the measured barrier to methyl's desorption from GaAs(001), whose face and coverage needn't be ours, r²SCAN+rVV10 was 0.37 eV too low (19% of its size). On the same structures the error was 0.26 eV (13%) in HSE06-D3(BJ), 0.36 eV (18%) in rev-vdW-DF2, 0.74 eV (38%) in RPBE. RPBE has no dispersion term, so can put a state that dispersion binds, as it does a large adsorbed molecule, far too high. The methods' agreement is therefore also counted without it."], "members": [{"member": "Al(CH₃)₂* → AlCH₃* + CH₃(g)", "r²SCAN+rVV10": 2.77, "HSE06-D3(BJ)": 2.97, "rev-vdW-DF2": 2.79, "RPBE": 2.29}, {"member": "Ga(CH₃)₂* → GaCH₃* + CH₃(g)", "note": "Its own record lists a doubt.", "r²SCAN+rVV10": 2.84, "HSE06-D3(BJ)": 3.06, "rev-vdW-DF2": 2.78, "RPBE": 2.3}, {"member": "In(CH₃)₂* → InCH₃* + CH₃(g)", "note": "Its own record lists a doubt.", "r²SCAN+rVV10": 2.23, "HSE06-D3(BJ)": 2.48, "rev-vdW-DF2": 2.2, "RPBE": 1.61}], "agreement": {"margin": 0.03, "all methods but RPBE": {"on_each_member's_sign": {"agree": 3, "disagree": 0}, "on_each_pair's_order": {"agree": 2, "disagree": 0, "too_close_to_tell": 1}}, "all methods": {"on_each_member's_sign": {"agree": 3, "disagree": 0}, "on_each_pair's_order": {"agree": 2, "disagree": 0, "too_close_to_tell": 1}}, "HSE06-D3(BJ) against r²SCAN+rVV10": {"on_each_member's_sign": {"agree": 3, "disagree": 0}, "on_each_pair's_order": {"agree": 3, "disagree": 0}, "mean_difference": 0.223, "mean_absolute_difference_as_percent_of_the_mean_size": 8.5, "mean_absolute_difference_in_changes_between_members_as_percent_of_their_mean_size": 8.2}, "rev-vdW-DF2 against r²SCAN+rVV10": {"on_each_member's_sign": {"agree": 3, "disagree": 0}, "on_each_pair's_order": {"agree": 2, "disagree": 0, "too_close_to_tell": 1}, "mean_difference": -0.0233, "mean_absolute_difference_as_percent_of_the_mean_size": 1.4, "mean_absolute_difference_in_changes_between_members_as_percent_of_their_mean_size": 13.1}, "RPBE against r²SCAN+rVV10": {"on_each_member's_sign": {"agree": 3, "disagree": 0}, "on_each_pair's_order": {"agree": 2, "disagree": 0, "too_close_to_tell": 1}, "mean_difference": -0.547, "mean_absolute_difference_as_percent_of_the_mean_size": 20.9, "mean_absolute_difference_in_changes_between_members_as_percent_of_their_mean_size": 23.0}}}]}